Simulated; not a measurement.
{"formula": "TlTi5Se8", "space_group": "C2/m", "property": "surface energy and work function", "of": {"face": "(1 0 0)", "terminations": ["Se, with Ti at 1.19 Å beneath it as cut", "Se, with TlTi at 1.34 Å beneath it as cut"]}, "method": {"name": "r²SCAN on a slab", "program": "dft", "known_error": "In our r²SCAN tests on four faces of Fe and Ni, work functions were 0.25 to 1.0 eV too low, and Fe's mean surface energy matched measurement; other magnets' are untested."}, "notes": ["The slab was started in the crystal's magnetic order, and no other was tried at the face.", "The surface stress is rough: in our test on one face of a metal, it went from 0.8 to 1.9 N/m with the mesh and the thickness.", "The moments are sizes, for each element's outermost atoms, however deep those lie. Each is within a sphere whose radius is about 0.4 of its atom's shortest bond, so a change in that bond at the face changes the value by that alone.", "The cut breaks 12.0 Tl–Se (3.48 to 3.54 Å), 9.0 Ti–Se (2.49 to 2.69 Å) and 6.0 Ti–Ti (3.39 Å) bonds per nm², for the two new faces together.", "The slab's two sides differ, so its energy and stress are their means, and any pair of numbers is in the order of the terminations.", "The slab is bare and stoichiometric. A learned potential (PET-OMat) chose its cut and starting positions, from which r²SCAN relaxed it, with its middle held. A reconstruction may have been missed, and no other thickness was tried.", "The values leave out spin–orbit coupling.", "The remaining notes are on the crystal's structure and ground state.", "Without a U, r²SCAN can turn an insulating sulfide or selenide with moments into a metal, as r²SCAN did GaV₄S₈ in our tests, though most such metals had no gap in HSE06 either.", "r²SCAN can give a metal moments that are too large, or that the real one lacks, and can choose the wrong order."], "caution": "The crystal's structure or ground state is in some doubt; see the notes after the results.", "structure": {"cell": {"a": 18.874, "b": 3.624, "c": 9.179, "beta": 103.95}, "sites": [["Tl", "2a", 0, 0, 0], ["Ti", "2d", 0, 0.5, 0.5], ["Ti", "4i", 0.1505, 0, 0.4894], ["Ti", "4i", 0.2094, 0, 0.8519], ["Se", "4i", 0.0733, 0, 0.674], ["Se", "4i", 0.261, 0, 0.3425], ["Se", "4i", 0.3391, 0, 1.0021], ["Se", "4i", 0.4143, 0, 0.6831]], "relaxed_in": "r²SCAN", "starting_structure": "a measured one from the Crystallography Open Database", "slab": {"atoms": 28, "thickness_A": 18.3, "surface_cell": {"a": 3.62, "b": 9.18, "gamma": 90.0}}}, "values": {"mean_surface_energy_J_per_m2": 0.58, "work_function_eV": [5.27, 4.8], "mean_tensile_surface_stress_averaged_over_directions_N_per_m": 0.1, "outer_atoms_move_out_from_slab_middle_A": [{"Se": 0.27}, {"Se": 0.22}], "moment_within_spheres_of_topmost_atoms_μB": [{"Ti": 0.62}, {"Ti": 0.34}], "their_moment_within_spheres_in_the_crystal_μB": [{"Ti": 0.52}, {"Ti": 0.57}]}, "ground_state": {"method": "r²SCAN", "program": "dft", "energy_above_hull_meV_per_atom": 0, "magnetic_order": "ferromagnetic", "kind_of_order_is_decided_in_this_method": false}, "notes_on_the_results": {"notes": ["Another cut of this face gives 0.67 J/m².", "The remaining notes are on the crystal's structure and ground state.", "The magnetic order is undecided, since the lowest states are too close to rank with confidence."]}, "run_times": {"this_property": ["The learned potential PET-OMat, first guess at the structure, which DFT may not use (14 atoms): 13 s on 4 vCPUs (Intel Xeon).", "The learned potential PET-OMat, screening and relaxations of candidate slabs, 3 runs (at most 96 atoms): from 68 s (1 face) to 4.0 min (16 faces) on 16 vCPUs, summing to 6.8 min.", "r²SCAN relaxation in a fixed cell, 4 runs (spin-polarised, cell with vacuum): from 2.4 min (28 atoms, 40 k-points, 7 steps) to 4.6 min (84 atoms, 8 k-points, 7 steps) on 16 vCPUs, summing to 14 min.", "r²SCAN single point, 7 runs (spin-polarised): from 58 s (14 atoms, 648 k-points) to 4.6 min (84 atoms, 18 k-points, cell with vacuum) on 16 vCPUs (AMD EPYC), summing to 18 min.", "Together these used 10 vCPU-hours.", "These runs were for 4 cuts of its faces together."]}}